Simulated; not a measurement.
{"formula": "C18H24MgN2O10", "space_group": "P-1", "property": "effective masses", "method": {"name": "r²SCAN+rVV10 without spin–orbit coupling or phonons, as the bare bands' conductivity masses, averaged over each edge's carriers at 300 K", "program": "The DFT code and BoltzTraP2 26.3.1"}, "notes": ["A carrier's mass is the harmonic mean over directions.", "The distance to the next band is the least at one k-point, among the states within 0.1 eV of the edge.", "A density-of-states mass gives the effective density of states at 300 K, and can lie under the conductivity mass where a band isn't parabolic.", "Values are capped at 50 mₑ. A heavier mass is only rough, and the interpolation's noise can make it far too light.", "Coordinates of k are in the reciprocal axes of the conventional cell.", "The remaining notes are on the crystal's structure and ground state.", "In a crystal of molecules, the gap in r²SCAN+rVV10 was typically 35 to 45% narrower than by G₀W₀ in our tests."], "values": {"electron_mass_mₑ": 10, "electron_masses_by_direction_mₑ": {"at 7° from the normal to the bc plane": 5.6, "at 7° from [01−1]": 12, "at 5° from [011]": 30}, "electron_density_of_states_mass_mₑ": 8.8, "effective_density_of_conduction_states_at_300_K_per_cm3": 6.6e+20, "conduction_bottom_at": "near k = (0.06, 0.2, 0.3)", "distance_to_the_next_conduction_band_eV": 0.0, "hole_mass_mₑ": 3.3, "hole_masses_by_direction_mₑ": {"along a": 1.2, "at 14° from the normal to the ac plane": 23, "at 17° from c": "over 50"}, "hole_density_of_states_mass_mₑ": 5.4, "effective_density_of_valence_states_at_300_K_per_cm3": 3.2e+20, "valence_top_at": "zone-boundary point k = (0, 0.5, 0)", "distance_to_the_next_valence_band_eV": 0.27}, "structure": {"cell": {"a": 6.604, "b": 8.958, "c": 9.526, "alpha": 112.99, "beta": 100.09, "gamma": 94.81}, "sites": [["N", "2i", 0.126, 0.6858, 0.2457], ["H", "2i", 0.0774, 0.7584, 0.1898], ["H", "2i", 0.0827, 0.7501, 0.7746], ["H", "2i", 0.076, 0.121, 0.4675], ["H", "2i", 0.2174, 0.2962, 0.1447], ["H", "2i", 0.2439, 0.3827, 0.9197], ["H", "2i", 0.2569, 0.9009, 0.8079], ["H", "2i", 0.2371, 0.0087, 0.6535], ["H", "2i", 0.2582, 0.5984, 0.9677], ["H", "2i", 0.2941, 0.3195, 0.4128], ["H", "2i", 0.3276, 0.4688, 0.7964], ["H", "2i", 0.3575, 0.1558, 0.1094], ["H", "2i", 0.3327, 0.5897, 0.4551], ["Mg", "1a", 0, 0, 0], ["C", "2i", 0.0024, 0.4527, 0.7818], ["C", "2i", 0.2206, 0.4751, 0.8733], ["C", "2i", 0.2389, 0.1611, 0.5272], ["C", "2i", 0.329, 0.0989, 0.6307], ["C", "2i", 0.3379, 0.7343, 0.3214], ["C", "2i", 0.362, 0.2734, 0.4968], ["C", "2i", 0.3738, 0.9366, 0.193], ["C", "2i", 0.4286, 0.6742, 0.4285], ["C", "2i", 0.4605, 0.8526, 0.2929], ["O", "2i", 0.0542, 0.4418, 0.2639], ["O", "2i", 0.1091, 0.869, 0.8049], ["O", "2i", 0.1805, 0.8989, 0.1279], ["O", "2i", 0.2405, 0.1974, 0.0622], ["O", "2i", 0.4936, 0.0447, 0.1795]], "relaxed_in": "r²SCAN+rVV10", "starting_structure": "a measured one from the Crystallography Open Database"}, "ground_state": {"method": "r²SCAN+rVV10", "program": "dft", "energy_above_hull_meV_per_atom": 116, "magnetic_order": "none"}, "notes_on_the_results": {"notes": ["Holes, whose edge lies at the zone-boundary point k = (0, 0.5, 0): 1.17 mₑ along a, 23.1 at 14° from the normal to the ac plane and 75 at 17° from c, with a harmonic mean of 3.29. Their density-of-states mass, with all bands and valleys, is 5.43 mₑ. At the edge's own wavevector, the next band lies 0.36 eV lower. Among the states within 0.1 eV of the edge, that vertical distance falls to about 0.27 eV.", "The remaining notes are on the crystal's structure and ground state.", "Its volume ends 6% smaller than in the measured structure from which it began. The calculation leaves out thermal and zero-point expansion."], "on_the_method": {"known_error": "We have no test on crystals of molecules or on bands as narrow as its electrons' and holes', whose masses depend strongly on the functional, and whose real carriers often hop as small polarons."}}, "run_times": {"this_property": ["r²SCAN+rVV10 single point with band energies, 6 runs (55 atoms, 36 k-points): from 9 s (bands at 1 k-point) to 83 s (bands at 266 k-points) on 16 vCPUs, summing to 3.6 min.", "BoltzTraP2, band interpolation and Boltzmann transport (55 atoms, 5 bands, 571 irreducible k-points): 6 s on 4 vCPUs (AMD EPYC).", "Together these used 59 vCPU-minutes."]}}